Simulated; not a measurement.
{"formula": "RbMnCoAs2", "space_group": "I-4m2", "property": "magnetic ground state among collinear orders", "method": {"name": "r²SCAN", "program": "dft", "known_error": "On metals of V to Ni other than oxides and halides in our tests, it told rightly whether a magnet has a net moment or is an antiferromagnet in 82 of 96, made strong magnets' net moments 14% too large on average, and gave moments to 13 of 22 that have no magnetic order. Its competing phases and elements may have used any of our builds. Put on one zero, their energies agreed within 0.13 meV per atom in nine of ten, but about one magnetic run in fifty ended in another state."}, "notes": ["The moments are spins alone, and a site's is that within a sphere whose radius is about 0.4 of its atom's shortest bond.", "The polarisation is averaged over about 0.1 eV.", "Moments that are too large can reverse the polarisation's sign, as they do in iron.", "r²SCAN puts the magnetic metals Cr, Fe and Co too low in energy beside many of their compounds, so one that has been made can seem unstable, most of all where that element is among its competing phases.", "In our tests r²SCAN made most magnetic metals' net moments too large, a few by over half. A weak moment can be several times too large, and even a large one may not be real."], "caution": "Some of these results are doubtful; see the notes after them.", "structure": {"cell": {"a": 3.964, "c": 14.447}, "sites": [["Rb", "2a", 0, 0, 0], ["Mn", "2c", 0, 0.5, 0.25], ["Co", "2d", 0, 0.5, 0.75], ["As", "4e", 0, 0, 0.345]], "relaxed_in": "r²SCAN", "starting_structure": "a calculated one from the Open Quantum Materials Database"}, "values": {"magnetic_order": "ferrimagnetic", "kind_of_order_is_decided_in_this_method": false, "net_moment_μB_per_formula_unit": 1.12, "magnetisation_T": 0.12, "site_moments_μB": {"Mn": 3.32, "Co": -1.87, "As": -0.14}, "spin_polarisation_at_fermi_level_percent": 18, "list_of_orders": [{"order": "the ground state's order (spins opposed in all of the Co–Mn pairs at 2.80 Å, none of the Mn–Mn pairs at 3.96 Å and all of the Co–Mn pairs at 7.22 Å)", "energy_meV_per_magnetic_atom": 0}, {"order": "spins opposed in all of the Co–Mn pairs at 2.80 Å, none of the Mn–Mn pairs at 3.96 Å and half of the Co–Mn pairs at 7.22 Å", "energy_meV_per_magnetic_atom": 1.1}, {"order": "spins opposed in all of the Co–Mn pairs at 2.80 Å, none of the Mn–Mn pairs at 3.96 Å and none of the Co–Mn pairs at 7.22 Å", "energy_meV_per_magnetic_atom": 2.3}]}, "ground_state": {"method": "r²SCAN", "program": "dft", "energy_above_hull_meV_per_atom": 19}, "notes_on_the_results": {"notes": ["By their coarse meshes of k-points, the list's energies can be several meV off.", "The magnetic order is undecided, since the lowest states are too close to rank with confidence. One of them has opposed spins and no net moment, and the values are for another. Spins are opposed in all of the Co–Mn pairs at 2.80 Å and in none of the Co–Co pairs at 3.96 Å.", "This is the lowest state found from ten collinear starts. The list's distances and energies, per Mn or Co atom, are from rougher runs with fewer k-points, on the structure relaxed from parallel spins. Some spins of a parallel start turned over by themselves, so there is no relaxed parallel state to compare with. The list leaves out further states, from +85 up.", "It isn't a half-metal: the minority spin has a gap of 0.71 eV, but the Fermi level lies 0.11 eV below it."]}}